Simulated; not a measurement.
{"formula": "InTa(PO4)2(SO4)", "space_group": "Cc", "property": "point defect", "of": {"defect": "interstitial Ta"}, "method": {"name": "DD-RSH-CAM supercell at one k-point, with the atoms held where r²SCAN left them after a search in PBEsol, and corrected for its size", "program": "VASP 6.6.1, with our DFT code for the band gap and the permittivities, and pydefect 0.10.1 for the correction"}, "notes": ["Charges from +3 to −1 were calculated, in a supercell of 102 atoms whose images lie 9.4 Å apart. There, at one mean-value k-point, away from Γ, VASP relaxed 19 defect structures with PBEsol, and then, with r²SCAN, the best at each charge that the defect held. A relaxation stops, often at its first step in the second functional, once it is predicted to gain under 4 meV more in the first or 8 meV in the second, and that gain is counted. One that runs out of steps may have up to 50 meV left. The size correction (after Kumagai and Oba) uses a static permittivity of 7.8 to 9.2 by axis.", "VASP then ran DD-RSH-CAM on five of the defect's structures and on the perfect cell, with the atoms held. Those are the states that were stable in r²SCAN or might become so, with any other spin that lay lowest in PBEsol but that neither of the two could hold, and the hybrid hasn't tested any other charge. The valence-band top is the perfect cell's highest level, moved by r²SCAN's step from its k-point to the true top, and the gap of 7.6 eV is DD-RSH-CAM's by our DFT code. These values leave out spin–orbit coupling, which narrows the ground state's gap by 0.06 eV. DD-RSH-CAM's share of exact exchange falls from 100% at short range to 35% at long range, which is the inverse of the crystal's electronic permittivity, and is half way between at 0.4 Å. Where a band edge is made of d levels whose shell isn't full, DD-RSH-CAM's gap can be far too wide: by 1 to 3 eV in the monoxides from MnO to NiO (Liu et al., 2020, J. Phys.: Condens. Matter 32, 015502). In our tests it is 0.7 eV too wide in TiO₂, whose shell is empty, and in LiCoO₂, whose cobalt has no moment, it is 6.5 eV where HSE06 gives 4.2.", "Where Ta has a partly filled d or f shell, its levels are less sure, since its structures and spins come from semilocal functionals, and a hybrid too can misplace such a shell.", "Each charge's spin was chosen at a k-point that splits degenerate levels, and in PBEsol unless another came close there, so a higher one may be the true one. Only its likeliest places were calculated, so a lower one may have been missed. Only the nearest neighbours are listed, so longer bonds may be left out.", "The remaining notes are on the crystal's structure and ground state.", "In a wide-gap oxide of Ti, V, Nb, Ta, Mo or W, the gap in r²SCAN is typically 0 to 15% below the measured edge of absorption, by our tests."], "caution": "Some of these results are doubtful; see the notes after them.", "values": {"host_band_gap_eV": 7.56, "stable_charges": null, "transition_levels": [{"charges": "+3/0", "above_valence_band_eV": null, "below_conduction_band_eV": null}, {"charges": "0/-1", "above_valence_band_eV": 6.95, "below_conduction_band_eV": 0.62}]}, "structure": {"cell": {"a": 14.635, "b": 8.496, "c": 9.374, "beta": 121.42}, "sites": [["In", "4a", 0.0069, 0.2463, 0.0179], ["Ta", "4a", 0.2061, 0.2586, 0.6148], ["P", "4a", 0.1078, 0.4658, 0.8152], ["P", "4a", 0.4628, 0.3917, 0.8137], ["S", "4a", 0.2503, 0.0971, 0.3188], ["O", "4a", 0.0242, 0.4351, 0.1765], ["O", "4a", 0.0646, 0.3398, 0.8747], ["O", "4a", 0.0559, 0.1979, 0.4676], ["O", "4a", 0.1796, 0.2073, 0.1891], ["O", "4a", 0.1889, 0.4276, 0.4662], ["O", "4a", 0.1786, 0.3861, 0.7544], ["O", "4a", 0.2391, 0.1082, 0.4679], ["O", "4a", 0.2198, 0.0679, 0.7569], ["O", "4a", 0.3599, 0.122, 0.363], ["O", "4a", 0.3593, 0.2899, 0.7534], ["O", "4a", 0.4443, 0.4489, 0.3622], ["O", "4a", 0.4864, 0.4011, 0.6762]], "relaxed_in": "r²SCAN", "starting_structure": "a calculated one from the Materials Project"}, "ground_state": {"method": "r²SCAN", "program": "our DFT code", "energy_above_hull_meV_per_atom": 40, "magnetic_order": "none"}, "notes_on_the_results": {"notes": ["The study in r²SCAN has these doubts. The closed shell at a charge of +1 came out unstable beside a stable open one, from whose structure it wasn't started. So a lower form or spin of it may have been missed, and its energy and levels aren't settled. The hybrid ran only on its structures, so a level beside a charge of +1 isn't settled here either.", "As the Fermi level rises through the gap, the defect's charge seems to go from +3 to 0, then −1. (+3/0) isn't settled, and came out 4.36 eV above the valence-band top and 3.20 eV below the conduction-band bottom. It takes more than one electron at once (negative U), and there the charge +2 lies 0.34 eV higher and +1 lies 2.74 eV higher. (0/−1) lies 6.95 eV above the valence-band top and 0.62 eV below the conduction-band bottom.", "Counting from the valence-band top, the study from r²SCAN's energies, in HSE06's gap of 5.0 eV, has (+3/0) at 2.15 eV. That puts (+3/0) 2.89 eV below HSE06's conduction-band bottom. Not all of that study's levels are settled.", "At a charge of +3, it has 2 O at 1.70 to 1.95 Å, and 2 O atoms have moved 2.6 to 2.9 Å off their sites. At a charge of 0, with one unpaired electron and 75% of the atoms' spin on one S and one O, it has 5 O at 1.77 to 2.15 Å, and one O atom has moved 1.7 Å off its site. At a charge of −1, it has 4 O at 1.77 to 2.11 Å, and one O atom has moved 1.5 Å off its site.", "At a charge of −1, DD-RSH-CAM leaves a force of 2.6 eV/Å, net of any in the perfect cell, on an atom, so that state might gain up to some tenths of an eV by relaxing.", "In the study in r²SCAN, the last electron at a charge of −1 is bound hardly more deeply, if at all, than one that traps itself in the perfect crystal, which gains 0.93 eV with its self-interaction avoided. So it may belong or pass to the host, and that charge may not be stable.", "The remaining notes are on the crystal's structure and ground state.", "The crystal's relaxation moved far from the starting structure."], "on_the_method": {"known_error": "This sort of defect wasn't checked systematically, but donors' levels deeper than 0.1 eV were 0.4 eV from measured ones on average, and anion vacancies' 0.2 eV."}}, "run_times": {"this_property": ["Our DFT code, r²SCAN DFPT permittivity and Born charges with their ground state (34 atoms, 24 k-points, further k-points of its own for the field's response): 27 s on 16 vCPUs (Intel Xeon).", "Our DFT code, RPA@r²SCAN dielectric matrix at one q-point with its ground state (34 atoms, 1 k-point, 2,075 empty bands, 150 eV screening cutoff): 59 s on 16 vCPUs (Intel Xeon).", "Our DFT code, DD-RSH-CAM single point (34 atoms, 16 k-points): 4.0 min on 16 vCPUs (Intel Xeon).", "Our DFT code, DD-RSH-CAM's screened stand-in single point with band energies (34 atoms, 16 k-points, bands at 1 k-point): 3.9 min on 16 vCPUs (Intel Xeon).", "Our DFT code, r²SCAN single point (34 atoms, 24 k-points): 43 s on 4 vCPUs (Intel Xeon).", "Our DFT code, HSE06 single point with band energies (34 atoms, 16 k-points, bands at 1 k-point): 4.8 min on 16 vCPUs (Intel Xeon).", "Our DFT code, r²SCAN single point with band energies (34 atoms, 36 k-points, bands at 4 k-points): 12 s on 16 vCPUs (Intel Xeon).", "Our DFT code, r²SCAN DFPT Γ-point phonons, permittivity and Born charges with their ground state (34 atoms, 24 k-points, further k-points of its own for the field's response): 6.3 min on 16 vCPUs (Intel Xeon).", "pydefect, finite-size charge corrections, 23 runs: 2 to 4 s each on 4 vCPUs, summing to 56 s.", "Its runs, timed or not, include those on the perfect crystal, and the semilocal search for the defect's structures."]}}